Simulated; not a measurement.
{"formula": "HgPa2F9", "space_group": "P6/mmm", "property": "refractive index and optical absorption", "method": {"name": "r²SCAN by independent particles, moved to HSE06's gap, without excitons, local fields, phonons or spin–orbit coupling", "program": "dft", "known_error": "We have no test on magnets, and in our tests on 54 other crystals with direct gaps over 1.2 eV, it missed the refractive index measured below the gap by 3% on average."}, "notes": ["Spin–orbit coupling, which is left out, splits a partly filled f shell, and may change the gap and this spectrum markedly.", "The onsets share the error of HSE06's gap. We have no test on such magnets, and in our tests on four magnetic dioxides of actinides HSE06 missed the measured gap by 0.3 eV on average.", "The remaining notes are on the crystal's structure and ground state.", "Few compounds of Pa have been made, so a missing competing phase is likelier than usual.", "A partly filled 5f shell has several states in r²SCAN, and a calculation can end in one that is up to 0.1 eV per atom above the lowest, with another gap and another ranking of the magnetic orders.", "r²SCAN puts the filled 5f levels of protactinium too high and the empty ones too low, so the real gap may be much wider than r²SCAN's, as it was by 1.5 to 2 eV in our tests of three dioxides.", "r²SCAN can choose the wrong magnetic order, or give one to a crystal that really has none."], "caution": "Some of these results are doubtful; see the notes after them.", "structure": {"cell": {"a": 7.9, "c": 3.55}, "sites": [["Hg", "1a", 0, 0, 0], ["Pa", "2c", "1/3", "2/3", 0], ["F", "3f", 0.5, 0, 0], ["F", "6m", 0.2261, 0.4522, 0.5]], "relaxed_in": "r²SCAN", "starting_structure": "a calculated one from the Open Quantum Materials Database"}, "values": {"refractive_index_at_long_wavelengths": 2.89, "electronic_permittivity": 8.34, "refractive_index_at_589_nm": 1.77, "refractive_index_at_589_nm_by_polarisation": {"across c": 1.76, "along c": 1.79}, "birefringence_at_long_wavelengths": 2.294, "birefringence_at_589_nm": 0.037, "abbe_number": null, "onset_of_direct_absorption_at_1_per_μm_eV": 0.34, "onset_above_band_gap_eV": 0.06, "onset_of_direct_absorption_at_10_per_μm_eV": 0.38, "direct_absorption_at_589_nm_per_μm": 1.4, "efficiency_of_an_ideal_solar_cell_0.5_μm_thick_by_direct_absorption_percent": 3.3}, "ground_state": {"method": "r²SCAN", "program": "dft", "energy_above_hull_meV_per_atom": 97, "magnetic_order": "antiferromagnetic"}, "notes_on_the_results": {"notes": ["Every transition is moved up by 0.03 eV, which makes the least direct gap 0.31 eV, as in HSE06. The band gap in HSE06 is 0.28 eV, and without phonons nothing is absorbed between the two.", "The transition across r²SCAN's least direct gap is forbidden or nearly so: its Kane energy 2|p|²/m is under 0.01 eV. No transition at that point up to 3.0 eV higher has a mean Kane energy of 1 eV. But absorption is strong just above that gap, so the transition across the least direct gap doesn't describe the edge.", "Some polarisation reaches 1 per μm at 0.34 eV, and at 0.60 eV all of them do, a spread of 0.27 eV. By axis, it is first reached at 0.60 eV across c and 0.34 eV along c.", "Up to 7 eV, the mean ε₂, smoothed by 0.1 eV, has peaks of 11 at 0.4 eV, 0.85 at 1.4 eV, 2.5 at 4.1 eV and 7.7 at 6.2 eV.", "Light of 589 nm lies above the direct gap, so the index there is the real part of a complex one, which we haven't tested and which can change fast with the wavelength. The mean index rises by 0.0780 from 656 to 486 nm, for an Abbe number of 9.9, which doesn't count, since the crystal absorbs at or near those wavelengths.", "Sunlight (AM1.5G) offers 69.0 mA/cm² above the band gap of 0.28 eV, of which a film 500 nm thick on a mirror, with no reflection at its front, absorbs 55.8. With only the radiative loss of a perfect absorber with that gap, a film's efficiency would be 3.3%.", "In a magnet one shift for all transitions is crude, and those within an ion's own shell, which colour many such crystals, are missing. Its magnetic order, with its orbitals, has less symmetry than the given structure, and so adds to any difference between polarisations. Domains, or warmth, would average that part out. With Pa, spin–orbit coupling could lower the edge by anything from almost nothing to about 1.2 eV, and no value from this spectrum is corrected for that. If p, d or f levels of Hg and Pa form a band edge, spin–orbit coupling mixes them, which can brighten a weak or forbidden transition, though not one that parity forbids, and can shrink the spread between polarisations. r²SCAN misplaces the f levels of Pa, so the transitions from or to them are unreliable.", "Where absorption is strong near so narrow a direct gap, a small error in that gap changes the index greatly, even at long wavelengths. So the index, the permittivity and any birefringence may be far off.", "The remaining notes are on the crystal's structure and ground state.", "The ground state's moments on protactinium are the spins alone, without the orbital moments that spin–orbit coupling brings. The real moments on protactinium, and their order, may be quite different, or they may vanish.", "In its magnetic order, a distortion shifts atoms by up to 0.02 Å, which is averaged out in the structure that is given.", "The ground state's band edges weren't searched for again with spin–orbit coupling, so its gap with that may be too wide."]}, "run_times": {"this_property": ["HSE06 single point, 2 runs (48 atoms, 18 k-points, spin-polarised): 7.5 to 52 min each on 32 vCPUs (Intel Xeon).", "PBEsol+U single point, 2 runs (48 atoms, 4 k-points, spin-polarised): 28 to 33 s each on 4 vCPUs (AMD EPYC).", "PBEsol+U search for the lowest filling of the orbitals (48 atoms, 4 k-points, spin-polarised, light settings): 7.7 min on 16 vCPUs (Intel Xeon).", "HSE06 single point with band energies, 2 runs (48 atoms, 18 k-points, spin-polarised): 11 min (bands at 1 k-point) and 21 min (bands at 9 k-points) on 32 vCPUs (Intel Xeon).", "r²SCAN single point with independent-particle optics, 2 runs (48 atoms, 196 k-points, spin-polarised): 65 s (1 k-point for the optics, 152 empty bands) and 2.1 h (253 empty bands, k·p interpolation between the k-points) on 16 vCPUs (AMD EPYC).", "Together these used 84 vCPU-hours."]}}